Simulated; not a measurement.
{"material": "amorphous SiO₂/largely crystalline HfO₂ with an oxide layer of 75% Rb and 25% Ge", "family": "dipole layers between amorphous silica and largely crystalline hafnia", "design": {"dopant": "Rb", "codopant": "Ge", "share": 25}, "added_cations_1e14_per_cm2": {"Ge": 1.81, "Rb": 5.44}, "method": "Learned potentials made this structure. NEP89 quenched the two films, and PET-MAD relaxed them, and then, with every mass set to 25 u, melted the middle of the stack at 5000 K, held it at 3200 K for 4.5 ps, cooled it to 1400 K in 9 ps and then to 100 K, and relaxed it. r²SCAN at 500 eV (PAW, Γ point, dipole correction) then relaxed it for up to 12 steps, towards 0.12 eV/Å. Atoms tagged 0 stayed where the potentials put them, and those tagged 2 moved as one body. The undoped stacks' and crystalline oxides' values were calculated beforehand in the DFT code, with the same PAW files. A threshold shift is the vacuum step of a blank, which is the same stack with a layer of HfO₂, less this stack's.", "check_against_measurements": "This method missed its check: for six elements, differences between mean shifts were 0.32 V off, where 0.25 was allowed and predicting no change gives 0.44. That supports a large change's direction, and not its size. The other quantities are unchecked. No measured shift was compared for Ge. No measured shift was compared for Rb.", "limits": "There is no silicon channel, gate metal or fixed charge, and the layer was put at the interface by hand. The potentials have no explicit long-range electrostatics. PET-MAD's energies favour large dipoles more than r²SCAN's do, so it probably exaggerates differences between layers. The slab's free faces can set its gap. The melt's height is fixed by an assumed volume for each oxide, which the added thickness mostly repeats.", "note": "This is one small glass. Its step scatters from glass to glass by 0.6 to 1.2 V, depending on the layer, so only the mean of many is a prediction. A state's shares are as the DFT code divides it among the atoms, and another division would give other shares.", "zero_of_the_shifts": "The blank only adds HfO₂ to HfO₂, which should shift nothing, yet its vacuum step lies 0.26 ± 0.05 V from that of the stack with no layer, for an unknown cause. So the zero of these shifts is unsure by about that much, and those from the blank were mostly more negative than the measured ones.", "threshold_shift_of_all_cells_V": {"mean": -1.638, "standard_error": 0.102, "cells": 123, "mean_from_the_stack_with_no_layer": -1.373}, "r2SCAN": {"vacuum_step_hafnia_less_silica_eV": 1.069, "slab_gap_eV": 3.189, "highest_filled_state_shares": {"O": 0.95, "Si": 0.0, "Hf": 0.05, "Rb": 0.0, "Ge": 0.0}, "lowest_empty_state_shares": {"O": 0.68, "Si": 0.3, "Hf": 0.0, "Rb": 0.02, "Ge": 0.0}, "threshold_shift_V": -2.746, "largest_force_left_eV_per_angstrom": 0.375, "dopants": {"Ge": {"effective_coordination_number": 3.93, "oxygen_bond_angstrom": 1.76, "share_of_its_oxygens_on_Si": 0.12, "share_of_its_oxygens_on_Hf": 0.75}, "Rb": {"effective_coordination_number": 5.34, "oxygen_bond_angstrom": 2.959, "share_of_its_oxygens_on_Si": 0.54, "share_of_its_oxygens_on_Hf": 0.42}}, "Si_O_Si_bridges": 45, "oxygens_on_one_Si": 5, "O_O_bonds": 0}, "structure_from_the_learned_potentials": {"cell_angstrom": [10.5, 10.5, 29.0], "elements": "O O O O Si O O Si Si Si O O Si O O O O Si Si O O O O O Si Si O Si O O O O O Si Si Si O Si Si Si Si O O O O O O Si O O O O O O O O O O Si Si Si O O Si O O Si O O O Si O O O Hf O O Hf O O O Hf O O Hf O Hf Hf O O O O Hf Hf Hf O O O Hf Hf O O O O O O O Hf Hf Hf Hf O O Hf Hf O O O O Hf O O Hf Hf O Hf O Hf O O O Hf O O O O O O Hf O O O O O Rb Ge O Ge O O O O Rb Rb O Rb Rb O Rb", "tags": "010010111110011101101110100110101000000001110010011010100001000001101110212112121222212221121112211222222211111112221111121121121212121222221211111111111111111", "positions_angstrom": [[6.782, 2.084, 7.296], [9.064, 8.396, 10.542], [2.41, 1.189, 8.093], [6.141, 0.869, 5.056], [1.272, 6.908, 13.69], [6.708, 7.78, 6.324], [4.841, 7.593, 12.05], [0.226, 0.488, 11.234], [9.957, 5.483, 9.496], [6.218, 8.438, 11.789], [4.556, 4.806, 12.134], [4.824, 8.987, 5.177], [7.979, 6.825, 6.742], [5.152, 2.162, 11.786], [4.186, 6.104, 10.002], [0.366, 6.613, 10.24], [10.348, 5.186, 7.978], [2.519, 0.395, 9.496], [8.017, 7.624, 9.626], [9.706, 1.882, 7.698], [1.543, 1.176, 10.518], [7.293, 8.163, 12.876], [8.328, 5.984, 9.941], [5.014, 4.557, 7.493], [5.298, 0.779, 10.9], [10.426, 5.354, 6.362], [1.465, 5.712, 5.91], [8.196, 4.586, 11.118], [2.193, 9.36, 9.073], [2.702, 5.34, 8.188], [9.589, 4.092, 10.276], [10.083, 3.88, 5.806], [10.463, 1.077, 12.657], [9.359, 0.531, 8.533], [7.016, 2.098, 5.683], [4.957, 0.007, 5.784], [5.346, 5.989, 5.234], [6.513, 0.741, 8.153], [1.21, 9.049, 7.816], [5.143, 7.518, 5.844], [9.977, 2.309, 6.152], [6.578, 8.077, 10.155], [0.707, 9.391, 11.222], [0.852, 5.572, 14.36], [9.336, 6.486, 5.867], [7.905, 10.429, 8.171], [3.912, 0.331, 10.265], [2.366, 6.455, 7.061], [0.948, 1.643, 5.817], [5.831, 10.076, 11.826], [6.252, 1.156, 9.671], [7.331, 5.355, 6.932], [0.044, 7.444, 12.714], [8.602, 1.874, 5.343], [4.298, 3.589, 9.772], [1.222, 7.476, 7.606], [6.362, 3.542, 5.283], [3.753, 7.246, 6.707], [2.174, 0.802, 6.497], [3.96, 6.298, 11.66], [5.979, 4.816, 6.213], [10.334, 9.829, 8.092], [5.356, 10.391, 7.382], [4.13, 4.898, 8.809], [1.809, 9.721, 6.469], [2.559, 6.602, 12.512], [5.206, 3.674, 11.145], [3.577, 0.885, 5.676], [9.517, 0.752, 10.125], [6.738, 4.012, 10.691], [10.48, 7.956, 11.201], [8.545, 7.534, 8.062], [7.693, 5.45, 22.117], [9.43, 6.832, 20.307], [2.441, 6.569, 22.414], [2.422, 6.803, 20.261], [0.527, 4.125, 18.226], [9.443, 1.318, 22.415], [7.63, 1.502, 18.226], [7.691, 7.976, 21.925], [4.246, 1.446, 18.312], [4.191, 3.986, 23.514], [4.183, 2.729, 21.931], [5.941, 7.942, 23.877], [2.441, 1.32, 22.415], [7.769, 6.741, 18.296], [5.943, 6.568, 22.409], [4.19, 9.235, 23.512], [2.444, 5.135, 23.944], [0.681, 1.244, 18.314], [9.899, 10.032, 16.36], [0.688, 7.976, 21.928], [7.707, 8.152, 19.748], [2.569, 0.198, 18.423], [4.18, 2.876, 19.78], [5.944, 5.134, 23.938], [0.689, 2.726, 21.933], [7.534, 9.516, 18.165], [5.938, 0.206, 18.724], [5.942, 1.318, 22.414], [9.442, 2.691, 23.886], [2.439, 7.942, 23.883], [5.941, 10.382, 23.94], [2.442, 10.384, 23.942], [4.191, 0.203, 22.122], [7.691, 2.726, 21.93], [6.019, 6.811, 20.224], [9.442, 5.411, 18.8], [7.7, 2.898, 19.783], [0.678, 2.771, 19.766], [4.212, 8.141, 19.812], [4.196, 6.668, 18.452], [4.345, 9.457, 18.184], [0.691, 9.231, 23.513], [7.692, 9.23, 23.511], [9.442, 10.381, 23.942], [4.268, 4.109, 18.12], [5.96, 9.319, 20.165], [9.387, 1.506, 20.166], [9.287, 0.257, 18.303], [0.622, 6.599, 18.382], [7.692, 0.201, 22.124], [2.382, 5.49, 18.511], [6.032, 5.489, 18.505], [9.441, 7.939, 23.88], [0.795, 8.106, 19.744], [2.44, 4.014, 19.919], [7.693, 3.984, 23.51], [3.939, 3.119, 15.254], [9.44, 5.133, 23.94], [5.937, 4.043, 19.978], [0.692, 3.983, 23.517], [2.454, 1.527, 20.207], [5.94, 2.694, 23.882], [5.674, 5.418, 16.418], [0.692, 0.2, 22.122], [0.694, 5.448, 22.124], [2.44, 2.693, 23.887], [9.444, 6.567, 22.411], [4.183, 7.978, 21.928], [7.808, 4.263, 18.245], [4.191, 5.452, 22.123], [5.959, 1.538, 20.282], [2.468, 9.348, 19.992], [1.029, 3.164, 15.74], [1.04, 9.395, 16.144], [1.487, 8.227, 14.784], [4.215, 4.411, 16.287], [8.495, 4.776, 12.606], [9.59, 9.284, 19.631], [9.443, 4.029, 20.227], [2.298, 0.116, 16.22], [4.229, 7.823, 15.845], [8.386, 10.413, 13.966], [2.755, 5.409, 16.526], [0.947, 3.729, 12.328], [8.219, 6.297, 14.729], [1.366, 8.954, 17.851], [3.498, 0.934, 13.922]]}, "structure_after_r2SCAN": {"cell_angstrom": [10.5, 10.5, 29.0], "elements": "O O O O Si O O Si Si Si O O Si O O O O Si Si O O O O O Si Si O Si O O O O O Si Si Si O Si Si Si Si O O O O O O Si O O O O O O O O O O Si Si Si O O Si O O Si O O O Si O O O Hf O O Hf O O O Hf O O Hf O Hf Hf O O O O Hf Hf Hf O O O Hf Hf O O O O O O O Hf Hf Hf Hf O O Hf Hf O O O O Hf O O Hf Hf O Hf O Hf O O O Hf O O O O O O Hf O O O O O Rb Ge O Ge O O O O Rb Rb O Rb Rb O Rb", "tags": "010010111110011101101110100110101000000001110010011010100001000001101110212112121222212221121112211222222211111112221111121121121212121222221211111111111111111", "positions_angstrom": [[6.782, 2.084, 7.296], [9.095, 8.279, 10.603], [2.41, 1.189, 8.093], [6.141, 0.869, 5.056], [1.52, 6.259, 13.234], [6.708, 7.78, 6.324], [4.868, 7.596, 12.004], [0.163, 0.368, 11.259], [9.987, 5.443, 9.509], [6.297, 8.429, 11.802], [4.905, 4.842, 12.013], [4.824, 8.987, 5.177], [7.979, 6.825, 6.742], [5.191, 2.161, 11.747], [4.448, 6.138, 9.832], [0.415, 6.606, 10.124], [10.348, 5.186, 7.978], [2.516, 0.355, 9.486], [8.056, 7.565, 9.638], [9.706, 1.882, 7.698], [1.453, 1.041, 10.462], [7.323, 8.207, 12.937], [8.354, 5.913, 9.87], [5.014, 4.557, 7.493], [5.307, 0.774, 10.907], [10.426, 5.354, 6.362], [1.465, 5.712, 5.91], [8.199, 4.539, 11.077], [2.233, 9.322, 9.047], [2.702, 5.34, 8.188], [9.684, 4.093, 10.374], [10.083, 3.88, 5.806], [10.447, 0.974, 12.674], [9.359, 0.531, 8.533], [7.016, 2.098, 5.683], [4.957, 0.007, 5.784], [5.346, 5.989, 5.234], [6.513, 0.741, 8.153], [1.21, 9.049, 7.816], [5.143, 7.518, 5.844], [9.977, 2.309, 6.152], [6.63, 8.028, 10.17], [0.715, 9.288, 11.267], [1.088, 4.86, 13.752], [9.336, 6.486, 5.867], [7.905, 10.429, 8.171], [3.881, 0.354, 10.308], [2.366, 6.455, 7.061], [0.948, 1.643, 5.817], [5.866, 10.04, 11.742], [6.216, 1.157, 9.646], [7.331, 5.355, 6.932], [0.233, 7.123, 12.621], [8.602, 1.874, 5.343], [4.258, 3.603, 9.79], [1.222, 7.476, 7.606], [6.362, 3.542, 5.283], [3.753, 7.246, 6.707], [2.174, 0.802, 6.497], [4.195, 6.236, 11.462], [5.979, 4.816, 6.213], [10.334, 9.829, 8.092], [5.356, 10.391, 7.382], [4.13, 4.898, 8.809], [1.809, 9.721, 6.469], [2.653, 6.206, 11.962], [5.365, 3.611, 11.042], [3.577, 0.885, 5.676], [9.473, 0.675, 10.136], [6.868, 3.819, 10.448], [10.53, 7.836, 11.21], [8.545, 7.534, 8.062], [8.526, 3.53, 21.548], [10.259, 4.923, 19.722], [3.274, 4.649, 21.845], [3.245, 4.891, 19.666], [1.375, 2.282, 17.644], [10.276, -0.603, 21.846], [8.406, -0.339, 17.672], [8.524, 6.056, 21.356], [5.11, -0.399, 17.798], [5.024, 2.065, 22.945], [5.016, 0.808, 21.362], [6.775, 6.021, 23.308], [3.274, -0.6, 21.846], [8.604, 4.89, 17.694], [6.776, 4.647, 21.84], [5.024, 7.314, 22.943], [3.277, 3.215, 23.375], [1.457, -0.603, 17.924], [10.542, 8.624, 15.856], [1.521, 6.055, 21.359], [8.526, 6.26, 19.198], [3.414, -1.598, 17.997], [5.028, 1.023, 19.238], [6.778, 3.213, 23.369], [1.523, 0.806, 21.364], [8.358, 7.644, 17.624], [6.745, -1.685, 18.199], [6.776, -0.602, 21.845], [10.275, 0.77, 23.317], [3.272, 6.022, 23.314], [6.775, 8.462, 23.372], [3.276, 8.464, 23.373], [5.024, -1.717, 21.553], [8.524, 0.805, 21.361], [6.838, 4.912, 19.626], [10.277, 3.554, 18.206], [8.507, 1.043, 19.237], [1.506, 0.947, 19.231], [5.026, 6.235, 19.242], [5.002, 4.81, 17.83], [5.128, 7.603, 17.647], [1.524, 7.311, 22.944], [8.525, 7.31, 22.942], [10.276, 8.46, 23.373], [5.06, 2.245, 17.546], [6.777, 7.419, 19.614], [10.146, -0.356, 19.65], [10.06, -1.554, 17.893], [1.467, 4.774, 17.765], [8.526, -1.719, 21.555], [3.212, 3.597, 17.915], [6.87, 3.622, 17.901], [10.274, 6.019, 23.311], [1.606, 6.238, 19.181], [3.269, 2.146, 19.351], [8.526, 2.064, 22.941], [5.04, 1.216, 14.634], [10.274, 3.213, 23.371], [6.761, 2.185, 19.391], [1.526, 2.062, 22.948], [3.311, -0.333, 19.676], [6.774, 0.773, 23.313], [6.499, 3.54, 15.852], [1.526, -1.721, 21.554], [1.527, 3.528, 21.555], [3.274, 0.772, 23.318], [10.277, 4.647, 21.842], [5.016, 6.058, 21.359], [8.639, 2.394, 17.663], [5.024, 3.532, 21.554], [6.803, -0.338, 19.735], [3.28, 7.431, 19.454], [1.455, 1.853, 14.969], [1.708, 8.127, 15.783], [2.223, 7.274, 14.312], [5.054, 2.515, 15.716], [8.158, 4.901, 12.558], [10.378, 7.392, 19.144], [10.275, 2.162, 19.63], [3.05, -1.274, 15.931], [4.824, 5.982, 15.252], [7.935, 10.892, 14.416], [3.541, 3.452, 15.867], [1.71, 3.376, 11.699], [8.81, 6.18, 14.826], [2.021, 7.287, 17.307], [3.494, -0.64, 13.423]]}, "run_times": ["melt and quench of 2 cells with the learned potential PET-MAD, 64 runs (159 atoms): 2,054 to 6,371 s each on 4 vCPUs (AMD EPYC, Intel Xeon).", "r²SCAN relaxation, 125 runs (159 atoms): 105 to 773 s each on 16 vCPUs (AMD EPYC, Intel Xeon).", "HSE06 single point, 4 runs (159 atoms): 440 to 1,208 s each on 16 vCPUs (AMD EPYC, Intel Xeon)."]}